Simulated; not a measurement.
{"formula": "La15In4Ga", "space_group": "P4/mmm", "property": "magnetic ground state among collinear orders", "method": {"name": "r²SCAN", "program": "dft", "known_error": "On metals with no moment on V to Ni or in an f shell in our tests, it told rightly whether a magnet has a net moment or is an antiferromagnet in 4 of 7, gave moments to 7 of 18 that have no magnetic order, and made weak magnets' moments several times too large. Its competing phases and elements may have used any of our builds. Put on one zero, their energies agreed within 0.13 meV per atom in nine of ten, but about one magnetic run in fifty ended in another state."}, "notes": ["The moments are spins alone, and a site's is that within a sphere whose radius is about 0.4 of its atom's shortest bond.", "A label such as La1 counts that element's sites, in the structure's order.", "The polarisation is averaged over about 0.1 eV."], "caution": "Some of these results are doubtful; see the notes after them.", "values": {"magnetic_order": "ferromagnetic", "kind_of_order_is_decided_in_this_method": false, "net_moment_μB_per_formula_unit": 3.65, "magnetisation_T": 0.066, "site_moments_μB": {"La1": 0.16, "La2": 0.18, "La3": 0.13, "La4": 0.18, "La5": 0.13, "La6": 0.17}, "spin_polarisation_at_fermi_level_percent": 13, "list_of_orders": [{"order": "parallel spins on La4 with La1, La3 and La5 opposed (0.2 μB on only 2/9 of the La)", "energy_meV_per_magnetic_atom": 0}, {"order": "no moments", "energy_meV_per_magnetic_atom": 0.2}]}, "structure": {"cell": {"a": 5.05, "c": 25.232}, "sites": [["La", "1a", 0, 0, 0], ["La", "2e", 0, 0.5, 0.5], ["La", "2g", 0, 0, 0.1959], ["La", "2g", 0, 0, 0.3989], ["La", "4i", 0, 0.5, 0.0953], ["La", "4i", 0, 0.5, 0.2978], ["In", "2h", 0.5, 0.5, 0.197], ["In", "2h", 0.5, 0.5, 0.3988], ["Ga", "1c", 0.5, 0.5, 0]], "relaxed_in": "r²SCAN", "starting_structure": "a calculated one from the Alexandria database"}, "ground_state": {"method": "r²SCAN", "program": "dft", "energy_above_hull_meV_per_atom": 21}, "notes_on_the_results": {"notes": ["By their coarse meshes of k-points, the list's energies can be several meV off.", "The magnetic order is undecided, since the lowest states are too close to rank with confidence. One of them has no moments, and the values are for another. DFT often gives a metal weak moments that the real one lacks, so this one's may not be real.", "This is the lowest state found from 13 collinear starts. The list's distances and energies, per La, are from rougher runs with fewer k-points, on the structure relaxed from parallel spins. With the full k-points, and relaxed only where that promised a gain, the best other state lies 1.3 meV per La higher."]}}